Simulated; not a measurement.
{"formula": "CdIn2I2Cl2", "space_group": "C2/m", "property": "spin–orbit splittings at the band edges", "method": {"name": "r²SCAN with spin–orbit coupling", "program": "dft", "known_error": "In our tests on 11 semiconductors with no atom heavier than tellurium, r²SCAN's split-off energies were typically 5% under the measured ones (in Carrier and Wei, arXiv:cond-mat/0403409), while its gaps are usually too narrow, and its spin splittings have had only one test against measurement (Sakano et al., arXiv:1205.3005)."}, "notes": ["The bands, and so the gap, were made self-consistent with spin–orbit coupling, with no atom moved.", "The crystal has an inversion, which with time reversal keeps every level twofold, so no band's spins are split.", "Coordinates of k are in the reciprocal axes of the conventional cell.", "The remaining notes are on the crystal's structure and ground state.", "The gap of a halide in r²SCAN+rVV10 is typically 25 to 35% too narrow, by our tests."], "structure": {"cell": {"a": 14.882, "b": 4.296, "c": 8.741, "beta": 124.93}, "sites": [["Cd", "2a", 0, 0, 0], ["In", "4i", 0.1373, 0, 0.5708], ["I", "4i", 0.4363, 0, 0.1603], ["Cl", "4i", 0.2001, 0, 0.3043]], "relaxed_in": "r²SCAN+rVV10", "starting_structure": "a calculated one from the Alexandria database"}, "values": {"r²SCAN_gap_without_the_coupling_eV": 2.34, "r²SCAN_gap_with_the_coupling_eV": 2.3, "valence_top_at": "near k = (0.63, 0, 0.06)", "conduction_bottom_at": "near k = (0.01, 0.46, −0.49)", "valence_spin_splitting_meV": 0, "valence_spin_splitting_coefficient_α_eV_Å": 0, "conduction_spin_splitting_meV": 0, "conduction_spin_splitting_coefficient_α_eV_Å": 0}, "ground_state": {"method": "r²SCAN+rVV10", "program": "dft", "energy_above_hull_meV_per_atom": 38, "magnetic_order": "none"}, "notes_on_the_results": {"notes": ["Without the coupling, neither edge is a threefold level that lies clear of the other bands, so no split-off energy is given."]}, "run_times": {"this_property": ["r²SCAN single point, 2 runs (7 atoms): 7 s (48 k-points) and 15 s (189 k-points) on 4 vCPUs (Intel Xeon).", "r²SCAN single point with band energies, 3 runs (7 atoms, 48 k-points): from 15 s (bands at 60 k-points) to 22 s (bands at 89 k-points) on 4 vCPUs (Intel Xeon), summing to 54 s.", "r²SCAN+SOC single point with band energies (7 atoms, 48 k-points, with a search for the band edges over many further k-points): 20 s on 16 vCPUs (AMD EPYC).", "Together these used 10 vCPU-minutes."]}}